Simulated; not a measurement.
{"formula": "La2YIr", "space_group": "Pnma", "property": "Mössbauer parameters", "of": {"nucleus": "193Ir"}, "method": {"name": "r²SCAN", "program": "dft", "known_error": "These runs use the DFT code's usual PAW data, as the ground state did."}, "notes": ["The hyperfine field rests on the calculated magnetic order, leaves out its orbital and dipolar parts, which can be as large, and isn't given as a value. It has hardly been tested at this nucleus, and may be several times off.", "Spin–orbit coupling is left out, which can move the gradients at and beside Ir. In our tests it moved some heavy elements' by next to nothing, and Bi's in Bi₂Se₃ by over half.", "The gradients are those of the magnetic state, whose order, uneven filling of the orbitals or slight distortion can give a site a gradient or an asymmetry that the structure's symmetry forbids.", "Where the asymmetry is near 1, the signs and Vzz's axis say little."], "caution": "The crystal's structure or ground state is in some doubt; see the notes after the results.", "structure": {"cell": {"a": 7.351, "b": 10.244, "c": 6.459}, "sites": [["La", "8d", 0.1703, 0.0696, 0.1779], ["Y", "4c", 0.0425, 0.25, 0.6602], ["Ir", "4c", 0.376, 0.25, 0.4432]], "relaxed_in": "r²SCAN", "starting_structure": "a calculated one from the Alexandria database"}, "values": {"sites": {"Ir": {"isomer_shift_mm_per_s": 2.85, "quadrupole_splitting_mm_per_s": 3.39, "Vzz_1e21_V_per_m2": 19.6, "asymmetry": 0.87, "Vzz_axis": "at 50° to its shortest bond (to Y)", "contact_hyperfine_field_T": null}}}, "ground_state": {"method": "r²SCAN", "program": "dft", "energy_above_hull_meV_per_atom": 29, "magnetic_order": "ferromagnetic", "kind_of_order_is_decided_in_this_method": false}, "notes_on_the_results": {"notes": ["The parameters are for atoms at rest. Velocities are for the γ ray of 73 keV. The splitting has the sign of eQVzz, for the ground level's tabulated quadrupole moment Q of +751 mb (Stone, IAEA, INDC(NDS)-0833, 2021).", "At Ir the calculation gives a contact hyperfine field of +13.2 T, counted as positive along the crystal's net spin moment.", "By Löwdin's projections in the DFT code, Ir's d orbitals hold 8.10 electrons, and dxy + dx²−y² − (dxz + dyz)/2 − dz² is +0.02, with z along the axis of Vzz. These counts move charge from anions to cations, so they compare only between sites with like neighbours, and to about 0.03 electron. A positive imbalance makes Vzz more positive, but uneven p orbitals, which aren't counted, often outweigh it.", "The isomer shift is against Ir metal, from the density at the nucleus by a straight line that is fitted to the measured shifts of 7 sites. So few sites make the known error itself unsure, and five of them are complex ions, which we calculated in salts of our own choice.", "The remaining notes are on the crystal's structure and ground state.", "The magnetic order is undecided, since a rougher run with opposed spins, which are slight within the atomic spheres, ended near or below parallel spins and wasn't followed up. DFT often gives a metal weak moments that the real one lacks, so this one's may not be real."]}, "run_times": {"this_property": ["r²SCAN single point with electric field gradients (16 atoms, 400 k-points, spin-polarised): 2.7 min on 16 vCPUs (Intel Xeon).", "r²SCAN single point with electric field gradients on a coarser k-mesh as a check (16 atoms, 200 k-points, spin-polarised): 3.9 min on 16 vCPUs (Intel Xeon).", "r²SCAN single point (16 atoms, 200 k-points, spin-polarised): 78 s on 16 vCPUs (AMD EPYC).", "Together these used 2.1 vCPU-hours."]}}